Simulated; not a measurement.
{"material": "amorphous Hf₇₃La₂₁Ti₆ oxide", "nominal_atomic_percent": {"Hf": 25.22, "La": 7.25, "O": 65.46, "Ti": 2.07}, "how_its_cells_were_made": "The learned potential PET-MAD-S 1.6 cooled 6 melts of about 100 atoms (starting temperature 4200 to 4500 K) at 93 to 99 K/ps, with its pressure corrected to DFT's, to 45% of their starting temperature, and then to 300 K in a few ps. VASP, in r²SCAN+rVV10 without spin, then relaxed each glass's atoms and volume at 0 K. Springs kept the hot anions from pairing. So fast a quench leaves more disorder than a real glass has, and the composition may really crystallise or unmix.", "cell": "Number 3 of 6. One cell's values scatter about the glass's.", "atoms_in_the_cell": {"Hf": 25, "La": 8, "O": 66, "Ti": 2}, "structure": {"method": "A learned potential's quench, last relaxed in r²SCAN+rVV10 by our DFT code.", "cubic_cell_side_angstrom": 10.918, "positions_angstrom": {"Hf": [[4.79, 6.86, 4.14], [8.31, 5.4, 1.01], [2.34, 9.37, 4.92], [10.19, 10.8, 9.42], [5.54, 3.06, 0.9], [6.21, 5.69, 6.64], [4.83, 8.64, 6.94], [7.37, 3.46, 8.8], [2.74, 1.87, 10.69], [10.56, 6.82, 3.64], [8.67, 1.95, 0.52], [4.89, 0.61, 5.06], [0.26, 2.82, 8.28], [10.24, 3.61, 3.57], [0.69, 4.3, 0.74], [9.43, 5.22, 6.78], [8.52, 1.47, 6.48], [6.89, 3.62, 3.96], [2.47, 10.34, 8.26], [2.4, 7.1, 2.08], [7.83, 0.61, 3.52], [5.39, 7.08, 0.66], [3.94, 2.86, 7.52], [3.17, 5.35, 9.69], [1.49, 1.41, 5.53]], "La": [[3.1, 3.92, 3.49], [8.31, 9.11, 0.85], [6.07, 0.09, 9.32], [9.94, 9.22, 6.34], [0.31, 7.54, 10.06], [0.59, 10.46, 2.2], [1.96, 6.28, 6.6], [4.26, 10.22, 1.82]], "O": [[0.64, 10.57, 4.84], [10.22, 3.04, 1.59], [8.93, 2.39, 4.44], [5.11, 3.13, 2.87], [8.0, 9.46, 3.21], [7.0, 1.74, 7.83], [10.19, 5.71, 0.17], [6.31, 5.0, 1.0], [9.11, 7.45, 4.94], [1.29, 0.86, 9.24], [5.68, 4.02, 7.71], [2.21, 0.26, 0.85], [6.74, 2.25, 10.36], [0.25, 4.72, 7.62], [6.54, 7.77, 7.84], [7.31, 2.29, 2.11], [4.81, 6.33, 9.85], [3.59, 8.08, 0.81], [4.59, 1.24, 0.53], [3.97, 2.43, 5.57], [5.61, 10.49, 6.62], [8.58, 10.82, 5.24], [10.48, 5.14, 4.99], [6.65, 1.87, 5.03], [7.56, 6.94, 10.71], [10.67, 9.71, 0.15], [7.72, 5.47, 8.16], [8.81, 7.05, 2.39], [6.13, 7.51, 2.67], [3.19, 4.65, 7.82], [8.91, 8.77, 9.37], [10.67, 1.6, 6.6], [4.17, 6.01, 2.21], [8.43, 4.59, 2.95], [6.02, 9.15, 0.34], [5.42, 4.98, 4.69], [4.38, 8.87, 4.85], [2.26, 3.1, 1.42], [1.94, 2.56, 7.17], [9.08, 3.3, 7.64], [0.43, 7.82, 2.06], [2.82, 0.09, 6.44], [2.69, 8.6, 6.83], [1.45, 3.55, 9.89], [3.81, 1.29, 8.82], [0.56, 9.49, 8.33], [2.48, 8.97, 2.95], [7.72, 4.68, 5.66], [8.43, 3.91, 10.57], [1.07, 2.69, 4.09], [8.28, 0.17, 10.49], [9.01, 10.89, 7.78], [0.65, 5.16, 2.68], [2.75, 6.39, 4.16], [2.01, 6.8, 8.83], [3.1, 0.37, 4.01], [10.02, 1.91, 9.83], [0.75, 7.93, 4.98], [9.25, 0.51, 2.02], [4.42, 6.64, 6.39], [1.96, 5.91, 0.41], [4.11, 3.61, 10.42], [6.55, 7.34, 5.23], [4.21, 9.48, 8.73], [9.61, 7.03, 7.71], [5.87, 0.07, 3.39]], "Ti": [[7.67, 7.8, 3.78], [7.98, 7.31, 8.85]]}}, "density": {"method": "The volume that VASP's r²SCAN+rVV10 gave after the learned potential's quench.", "known_error": "It was 4% from the measured density (root mean square) in 45 oxide glasses and dense films.", "g_per_cm3": 8.58}, "thermal_conductivity": {"method": "Calculated by the harmonic theory of Allen and Feldman, in r²SCAN+rVV10 without spin, by our plane-wave PAW DFT code. That relaxed the cell's atoms again at its volume, to 0.003 eV/Å, and found its force constants by perturbation theory, at 500 eV and Γ. They were interpolated to 4×4×4 wavevectors, with the long-ranged forces of the Born charges. A mode's diffusivity sums its couplings to the others by the heat flux, and we gave that sum's delta function a Gaussian's standard deviation of 1.1 meV, which is four spacings of the lower half of the modes. The modes have Bose–Einstein statistics, and the structure is frozen at every temperature. Anharmonicity, the long free paths of sound waves, any electrons' heat and a film's interfaces are left out.", "known_error": "It usually reads low, and it failed its check on films. For about 55 bulk oxide glasses at room temperature, it gave a median 0.8 of the measured value, and 0.65 to 1.1 for eight in ten. About a quarter of those were measured as diffusivities, which we multiplied by our own heat capacities. For 19 oxide and nitride films the median was 0.8 too, but that range was 0.5 to 1.6, and it predicted the changes between one laboratory's films no better than assuming none. In–Zn and In–Ga–Zn oxides read 0.45 to 0.75, and no oxide of Hf or Zr could be checked. Other temperatures are nearly unchecked, and the cold values can be much lower still, as Si₃N₄'s was at 100 K.", "at_300_k_w_per_m_k": 0.831, "along_x_y_and_z_at_300_k_w_per_m_k": [0.882, 0.806, 0.804], "by_temperature_w_per_m_k": {"100 K": 0.411, "150 K": 0.568, "200 K": 0.686, "250 K": 0.771, "300 K": 0.831, "400 K": 0.904, "500 K": 0.945, "600 K": 0.969}}, "dielectric_response": {"method": "Perturbation theory in r²SCAN+rVV10 by our DFT code, on a shifted 2×2×2 mesh, with the ions' part from the harmonic modes at Γ. One soft mode can dominate that part in a cell.", "known_error": "These weren't themselves checked against measurements. In 356 oxide cells both constants were a median 2% above those of a method in VASP, whose static constant erred by about 25% against measured oxides. That one was 1.6 to 1.8 times too high for five of nine films with much La or Zr, and only 0.4 to 0.6 of the four highest measured constants, those of Nb₂O₅, SrTa₂O₆, LaLuO₃ and a bismuth borate.", "electronic_dielectric_constant": 4.45, "static_dielectric_constant": 20.4, "mean_born_charges_e": {"Hf": 4.91, "La": 4.32, "O": -2.52, "Ti": 4.6}}, "run_times": ["r²SCAN+rVV10 relaxation, perturbation theory with a field and Allen–Feldman sums in our DFT code (101 atoms): 918 s on 16 vCPUs (AMD EPYC)."]}